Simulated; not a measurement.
{"formula": "La2Rh2Ga3", "space_group": "C2/m", "property": "optical response and colour of a metal", "method": {"name": "r²SCAN", "program": "dft", "known_error": "In our tests on 21 metals, its reflectance near 633 nm missed the measured one by 4 percentage points in the median, but by 19 to 28 in copper, TiN and AuAl₂, and in an earlier test by 38 in VN."}, "notes": ["The spectrum is that of independent particles, without local fields or spin–orbit coupling. The free electrons' damping isn't calculated, but taken as 0.1 eV. The transitions between bands are smeared by 0.1 eV, and their lifetimes, which would smooth peaks and dips, are left out.", "A reflectance is a flat surface's at normal incidence, and the colour is that of its mirror reflection in daylight. They and ε are means over polarisations. The film is free-standing and has that mean ε, and the sunlight is AM1.5G. The sphere is far smaller than the wavelength, and a value for a range is a mean over photon energy.", "r²SCAN misplaces the f levels of La, so the transitions from or to them are unreliable.", "The lowest plasmon is taken as the first energy at which ε₁ rises through zero with an ε₂ under 2, or under 5 if that zero is sharp. The strongest peak of energy loss can lie far higher. Over 8 eV ε₁ often grazes zero, so the plasmon can be many eV wide, and another zero could have counted. Its energy hasn't been tested against measurement."], "values": {"unscreened_plasma_energy_of_free_electrons_eV": 3.85, "least_unscreened_plasma_energy_over_polarisations_eV": 3.28, "polarisation_of_plasmon_and_onset": "in the direction in which the crystal conducts best", "lowest_plasmon_eV": 13.24, "interband_onset_eV": null, "reflectance_percent": {"450 nm": 50, "550 nm": 52, "633 nm": 55, "650 nm": 55}, "permittivity_at_633_nm": {"ε1": -1.6, "ε2": 19}, "interband_ε2": {"0.5 eV": 61, "0.75 eV": 47, "1 eV": 32, "1.25 eV": 24, "1.5 eV": 20, "2 eV": 18, "3 eV": 14, "5 eV": 7.9}, "plasmonic_quality_−ε1/ε2_at_633_nm": 0.09, "colour_CIELAB": {"L*": 77, "a*": 2, "b*": 2, "C*": 3}, "sunlight_absorbed_by_an_opaque_piece_percent": 43, "daylight_through_a_10_nm_film_percent": 26, "width_of_hyperbolic_range_eV": 0.0, "absorption_of_a_small_sphere_in_water_um2_per_um3": {"400 to 700 nm": 16, "700 to 1350 nm": 5.8}, "mean_interband_ε2_from_800_to_2500_nm": 35}, "structure": {"cell": {"a": 10.422, "b": 4.182, "c": 7.344, "beta": 116.17}, "sites": [["La", "4i", 0.3586, 0, 0.234], ["Rh", "4i", 0.374, 0, 0.7901], ["Ga", "2a", 0, 0, 0], ["Ga", "4i", 0.1459, 0, 0.4402]], "relaxed_in": "r²SCAN", "starting_structure": "a calculated one from the Alexandria database"}, "ground_state": {"method": "r²SCAN", "program": "dft", "energy_above_hull_meV_per_atom": 61, "magnetic_order": "none"}, "notes_on_the_results": {"notes": ["The free electrons' plasma energy is 3.85 eV (4.4 along b, 3.8 at 10° from c and 3.3 nearly perpendicular to the bc plane). The plasmon is given for light polarised in the direction in which the crystal conducts best. With the transitions between bands, the lowest plasmon lies at 13.24 eV, where that polarisation's ε₁ rises through zero and ε₂, with the free electrons' part, is 0.77.", "For light polarised in the direction in which the crystal conducts best, the ε₂ of the transitions between bands is already over 1 at 0.3 eV, the lowest energy that is looked at, so no onset is given. A clear window, in which it stays under 1 just above the plasmon, is looked for only where the plasmon lies under 5 eV.", "At 633 nm, by axis, ε is −7.3 + 19i along b, 0.43 + 17i at 25° from a and 1.9 + 21i at 51° from c. Depending on the polarisation, the reflectance runs from 49 to 61%, a contrast of 12 points.", "The absorption of a small sphere of it in water has no strong, clear peak between 0.5 and 5 eV, but rises to 64 μm² per μm³ by 5 eV. The sphere's plasmon needs ε₁ near −3.5 and a small ε₂.", "From 0.88 eV to 3.50 eV, ε₁ is negative for one polarisation and positive for another, and that is the widest of several such stretches. But to count as hyperbolic it has to be larger in size than ε₂ in both, and no such range is 0.05 eV wide. Within that stretch it comes nearest at 1.52 eV, where ε is −6.9 + 21i along b and 6.2 + 21i at 42° from c."]}, "run_times": {"this_property": ["r²SCAN single point with independent-particle optics (7 atoms, 450 k-points, 125 bands, k·p interpolation between the k-points): 2.7 min on 4 vCPUs (AMD EPYC)."]}}